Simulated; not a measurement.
{"formula": "BaCuFeF7", "space_group": "Cc", "property": "band gap", "method": {"name": "HSE06, without phonons or spin–orbit coupling", "program": "dft", "known_error": "In our tests on 44 magnetic insulators of 3d metals, HSE06 missed the measured gap, mostly an edge of absorption, by 0.7 eV on average, and was usually too wide."}, "notes": ["Whether the gap is direct is judged in the zone of the magnetic cell, which is twice as large as the crystal's primitive cell and folds its bands.", "Excitations within a partly filled d shell can absorb light far below this gap.", "The remaining notes are on the crystal's structure and ground state.", "A real form can lie above another if it is made at high pressure or temperature. DFT can also misrank two forms, as r²SCAN puts rutile above anatase, and hcp Co above bcc.", "r²SCAN+U can choose the wrong magnetic order, or give one to a crystal that really has none."], "structure": {"cell": {"a": 10.723, "b": 10.044, "c": 5.602, "beta": 119.07}, "sites": [["Ba", "4a", 0, 0.1831, 0], ["Cu", "4a", 0.1891, 0.4039, 0.6271], ["Fe", "4a", 0.3137, 0.1106, 0.8532], ["F", "4a", 0.0093, 0.3182, 0.5206], ["F", "4a", 0.1269, 0.4239, 0.2353], ["F", "4a", 0.1301, 0.046, 0.7508], ["F", "4a", 0.2638, 0.2764, 0.971], ["F", "4a", 0.266, 0.1976, 0.5172], ["F", "4a", 0.3718, 0.4586, 0.7259], ["F", "4a", 0.3728, 0.0463, 0.2291]], "relaxed_in": "r²SCAN+U (U = 2.5 eV on Fe)", "starting_structure": "a calculated one from the Open Quantum Materials Database"}, "values": {"band_gap_eV": 3.91, "gap_type": "direct", "least_direct_gap_eV": 3.91, "sizes_of_the_largest_moments_within_atomic_spheres_μB": {"Fe": 4.06, "Cu": 0.81, "F": 0.12}}, "ground_state": {"method": "r²SCAN+U", "program": "dft", "energy_above_hull_meV_per_atom": 11, "band_gap_eV": 1.42, "magnetic_order": "antiferromagnetic"}, "notes_on_the_results": {"notes": ["The remaining notes are on the crystal's structure and ground state.", "The crystal lies 11 meV per atom above another structure of this formula, one from the Materials Project in space group C2."]}, "run_times": {"this_property": ["HSE06 single point with band energies (40 atoms, 16 k-points, bands at 4 k-points, spin-polarised): 1.9 min on 32 vCPUs (AMD EPYC)."]}}